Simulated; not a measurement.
{"formula": "KHF2", "space_group": "I4/mcm", "property": "electronic permittivity and Born charges", "method": {"name": "HSE06 perturbation theory, with the ions held, on the structure from r²SCAN", "program": "dft", "known_error": "In our tests of HSE06 on 19 crystals without moments, the electronic permittivity was typically 2% from the measured one, and at worst 35% too low, but no tested crystal was molecular or hydrogen-bonded."}, "notes": ["The indices and the reflectance, at normal incidence, hold well below the gap and above the vibrations, and the polarisability is by Clausius and Mossotti's relation. A single permittivity is a mean over directions, and the single index and the reflectance follow from the mean electronic permittivity. The principal indices are listed lowest first, and the birefringence is their spread.", "Tensors have x along a and y in the plane of a and b, and a Born tensor is that of the atom at its site's listed position, with a row for each direction of the field.", "The structure's stability wasn't tested in HSE06.", "The remaining notes are on the crystal's structure and ground state.", "The gap of a halide in r²SCAN is typically 25 to 35% too narrow, by our tests."], "structure": {"cell": {"a": 5.615, "c": 6.731}, "sites": [["K", "4a", 0, 0, 0.25], ["H", "4d", 0, 0.5, 0], ["F", "8h", 0.1434, 0.6434, 0]], "relaxed_in": "r²SCAN", "starting_structure": "a measured one from the Crystallography Open Database"}, "values": {"electronic_permittivity": 1.84, "refractive_index": 1.36, "principal_refractive_indices": [1.34, 1.365, 1.365], "birefringence": 0.025, "reflectance_below_the_gap": 0.023, "electronic_polarisability_Å3_per_formula_unit": 2.77, "electronic_permittivity_tensor": [[1.86, 0, 0], [0, 1.86, 0], [0, 0, 1.8]], "born_charges_e": [{"site": "K", "mean": 1.16, "tensor": [[1.14, 0, 0], [0, 1.14, 0], [0, 0, 1.19]]}, {"site": "H", "mean": 0.93, "tensor": [[1.23, 0.84, 0], [0.84, 1.23, 0], [0, 0, 0.34]]}, {"site": "F", "mean": -1.05, "tensor": [[-1.19, -0.34, 0], [-0.34, -1.19, 0], [0, 0, -0.77]]}]}, "measured": ["Measured: refractive index 1.342 (single crystal, at 589 nm, along c).", "Measured: refractive index 1.327 (at 589 nm, least principal value)."], "ground_state": {"method": "r²SCAN", "program": "dft", "energy_above_hull_meV_per_atom": 0, "magnetic_order": "none"}, "run_times": {"this_property": ["HSE06 single point (8 atoms, 3×3×3 k-mesh): 5 s on 16 vCPUs (AMD EPYC).", "HSE06 DFPT permittivity and Born charges with their ground state (8 atoms, 3×3×3 k-mesh, further k-points of its own for the field's response): 20 s on 16 vCPUs (Intel Xeon).", "Together these used 6.7 vCPU-minutes."]}}